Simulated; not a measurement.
{"series": "Wet etching by water, with 1 further water molecule: Si(SiH₃)–SiH₃, with H or OH on the centre", "what_changes": "the number of OH groups on the centre", "about": "These values are gathered from the members' own records, and the series may have further members that aren't given here. A pair of members is compared in the methods that have both. The methods disagree on it if two put it in opposite orders, each by more than any stated margin, and it's otherwise too close to tell if one is within that margin. Signs are counted likewise. A percentage is null where the mean size is within the margin. Agreement between methods doesn't show that they're right.", "quantities": [{"quantity": "the free-energy barrier at 25 °C, in kJ/mol, as the largest rise from the separate reactants, their complex or an intermediate", "methods_and_checks": ["Each cluster is a free molecule, whose name gives the bond that breaks after a dash, or as atoms 1 and 2 of its SMILES, and one step's rate isn't a film's etch rate. The functionals' values are def2-TZVPD single points by PySCF 2.15.1, in SMD water unless another continuum is named, on B3LYP-D4's structures, which a learned potential proposed, and with B3LYP-D4's vibrations. Any CCSD(T) is Psi4 1.11's DLPNO, with MP2's correction to the basis limit and ωB97M-V's solvation. The separate reactants are the cluster alone, and the etchant with its waters, each at 1 mol/L but for water, which is pure. Every method's barrier is along the path whose top is the lowest found by ωB97M-V, though it may start from a minimum beside that path, and every method's highest free energy is on that same path, which needn't be the lowest by the other methods. These calculations missed their check against measurements. ωB97M-V's barriers are 13 kJ/mol (17%) off on average for molecules in water, and order 49 of 53 clearly different pairs rightly, but its differences are about as far off as the measured ones are large. Against films' etch rates it's 27 kJ/mol (30%) off for Si, Ge and their compounds, and 44 (54%) too low for metals' oxides. It orders only 24 of 35 clear pairs of films rightly, and wrongly makes nitride faster than silica in dilute HF, and Ge slower than Si in H₂O₂."], "members": [{"member": "SiH₂(SiH₃)–SiH₃", "note": "Direct.", "ωB97M-V": 158.5, "PBE0-D3(BJ)": 156.1, "r²SCAN-D4": 154.2, "LC-ωPBE-D3(BJ)": 172.7, "CCSD(T)": 172.7, "ωB97M-V in C-PCM": 161.5}, {"member": "Si(SiH₃)(OH)₂–SiH₃", "note": "Associative.", "ωB97M-V": 111.6, "PBE0-D3(BJ)": 110.9, "r²SCAN-D4": 106.7, "LC-ωPBE-D3(BJ)": 125.6, "CCSD(T)": 126.3, "ωB97M-V in C-PCM": 115.9}], "agreement": {"margin": 4.0, "all methods": {"on_each_member's_sign": {"agree": 2, "disagree": 0}, "on_each_pair's_order": {"agree": 1, "disagree": 0}}, "PBE0-D3(BJ) against ωB97M-V": {"on_each_member's_sign": {"agree": 2, "disagree": 0}, "on_each_pair's_order": {"agree": 1, "disagree": 0}, "mean_difference": -1.55, "mean_absolute_difference_as_percent_of_the_mean_size": 1.1, "mean_absolute_difference_in_changes_between_members_as_percent_of_their_mean_size": 3.6}, "r²SCAN-D4 against ωB97M-V": {"on_each_member's_sign": {"agree": 2, "disagree": 0}, "on_each_pair's_order": {"agree": 1, "disagree": 0}, "mean_difference": -4.6, "mean_absolute_difference_as_percent_of_the_mean_size": 3.4, "mean_absolute_difference_in_changes_between_members_as_percent_of_their_mean_size": 1.3}, "LC-ωPBE-D3(BJ) against ωB97M-V": {"on_each_member's_sign": {"agree": 2, "disagree": 0}, "on_each_pair's_order": {"agree": 1, "disagree": 0}, "mean_difference": 14.1, "mean_absolute_difference_as_percent_of_the_mean_size": 10.4, "mean_absolute_difference_in_changes_between_members_as_percent_of_their_mean_size": 0.4}, "CCSD(T) against ωB97M-V": {"on_each_member's_sign": {"agree": 2, "disagree": 0}, "on_each_pair's_order": {"agree": 1, "disagree": 0}, "mean_difference": 14.4, "mean_absolute_difference_as_percent_of_the_mean_size": 10.7, "mean_absolute_difference_in_changes_between_members_as_percent_of_their_mean_size": 1.1}, "ωB97M-V in C-PCM against ωB97M-V": {"on_each_member's_sign": {"agree": 2, "disagree": 0}, "on_each_pair's_order": {"agree": 1, "disagree": 0}, "mean_difference": 3.65, "mean_absolute_difference_as_percent_of_the_mean_size": 2.7, "mean_absolute_difference_in_changes_between_members_as_percent_of_their_mean_size": 2.8}}}, {"quantity": "the path's highest free energy above the separate reactants at 25 °C, in kJ/mol", "methods_and_checks": ["Each cluster is a free molecule, whose name gives the bond that breaks after a dash, or as atoms 1 and 2 of its SMILES, and one step's rate isn't a film's etch rate. The functionals' values are def2-TZVPD single points by PySCF 2.15.1, in SMD water unless another continuum is named, on B3LYP-D4's structures, which a learned potential proposed, and with B3LYP-D4's vibrations. Any CCSD(T) is Psi4 1.11's DLPNO, with MP2's correction to the basis limit and ωB97M-V's solvation. The separate reactants are the cluster alone, and the etchant with its waters, each at 1 mol/L but for water, which is pure. Every method's barrier is along the path whose top is the lowest found by ωB97M-V, though it may start from a minimum beside that path, and every method's highest free energy is on that same path, which needn't be the lowest by the other methods. These calculations missed their check against measurements. ωB97M-V's barriers are 13 kJ/mol (17%) off on average for molecules in water, and order 49 of 53 clearly different pairs rightly, but its differences are about as far off as the measured ones are large. Against films' etch rates it's 27 kJ/mol (30%) off for Si, Ge and their compounds, and 44 (54%) too low for metals' oxides. It orders only 24 of 35 clear pairs of films rightly, and wrongly makes nitride faster than silica in dilute HF, and Ge slower than Si in H₂O₂."], "members": [{"member": "SiH₂(SiH₃)–SiH₃", "ωB97M-V": 158.5, "PBE0-D3(BJ)": 156.1, "r²SCAN-D4": 154.2, "LC-ωPBE-D3(BJ)": 172.7, "CCSD(T)": 172.7, "ωB97M-V in C-PCM": 161.5}, {"member": "Si(SiH₃)(OH)₂–SiH₃", "ωB97M-V": 111.6, "PBE0-D3(BJ)": 110.9, "r²SCAN-D4": 106.7, "LC-ωPBE-D3(BJ)": 125.6, "CCSD(T)": 126.3, "ωB97M-V in C-PCM": 115.9}], "agreement": {"margin": 4.0, "all methods": {"on_each_member's_sign": {"agree": 2, "disagree": 0}, "on_each_pair's_order": {"agree": 1, "disagree": 0}}, "PBE0-D3(BJ) against ωB97M-V": {"on_each_member's_sign": {"agree": 2, "disagree": 0}, "on_each_pair's_order": {"agree": 1, "disagree": 0}, "mean_difference": -1.55, "mean_absolute_difference_as_percent_of_the_mean_size": 1.1, "mean_absolute_difference_in_changes_between_members_as_percent_of_their_mean_size": 3.6}, "r²SCAN-D4 against ωB97M-V": {"on_each_member's_sign": {"agree": 2, "disagree": 0}, "on_each_pair's_order": {"agree": 1, "disagree": 0}, "mean_difference": -4.6, "mean_absolute_difference_as_percent_of_the_mean_size": 3.4, "mean_absolute_difference_in_changes_between_members_as_percent_of_their_mean_size": 1.3}, "LC-ωPBE-D3(BJ) against ωB97M-V": {"on_each_member's_sign": {"agree": 2, "disagree": 0}, "on_each_pair's_order": {"agree": 1, "disagree": 0}, "mean_difference": 14.1, "mean_absolute_difference_as_percent_of_the_mean_size": 10.4, "mean_absolute_difference_in_changes_between_members_as_percent_of_their_mean_size": 0.4}, "CCSD(T) against ωB97M-V": {"on_each_member's_sign": {"agree": 2, "disagree": 0}, "on_each_pair's_order": {"agree": 1, "disagree": 0}, "mean_difference": 14.4, "mean_absolute_difference_as_percent_of_the_mean_size": 10.7, "mean_absolute_difference_in_changes_between_members_as_percent_of_their_mean_size": 1.1}, "ωB97M-V in C-PCM against ωB97M-V": {"on_each_member's_sign": {"agree": 2, "disagree": 0}, "on_each_pair's_order": {"agree": 1, "disagree": 0}, "mean_difference": 3.65, "mean_absolute_difference_as_percent_of_the_mean_size": 2.7, "mean_absolute_difference_in_changes_between_members_as_percent_of_their_mean_size": 2.8}}}, {"quantity": "the free energy of the whole reaction with the neutral reagent, between separate molecules with no explicit water at 25 °C, in kJ/mol", "methods_and_checks": ["Each cluster is a free molecule, whose name gives the bond that breaks after a dash, or as atoms 1 and 2 of its SMILES, and one step's rate isn't a film's etch rate. The functionals' values are def2-TZVPD single points by PySCF 2.15.1, in SMD water unless another continuum is named, on B3LYP-D4's structures, which a learned potential proposed, and with B3LYP-D4's vibrations. Any CCSD(T) is Psi4 1.11's DLPNO, with MP2's correction to the basis limit and ωB97M-V's solvation. The separate reactants are the cluster alone, and the etchant with its waters, each at 1 mol/L but for water, which is pure.", "Against eight measured equilibria, ωB97M-V's net reactions are 28 kJ/mol (109%) too favourable for the four in which HF replaces a borate's OH, and 6 (47%) off on average for the rest."], "members": [{"member": "SiH₂(SiH₃)–SiH₃", "ωB97M-V": -72.9, "PBE0-D3(BJ)": -51.1, "r²SCAN-D4": -63.9, "LC-ωPBE-D3(BJ)": -58.8, "CCSD(T)": -66.5, "ωB97M-V in C-PCM": -77.0}, {"member": "Si(SiH₃)(OH)₂–SiH₃", "ωB97M-V": -127.6, "PBE0-D3(BJ)": -106.6, "r²SCAN-D4": -122.2, "LC-ωPBE-D3(BJ)": -113.1, "CCSD(T)": -122.5, "ωB97M-V in C-PCM": -131.7}], "agreement": {"margin": 4.0, "all methods": {"on_each_member's_sign": {"agree": 2, "disagree": 0}, "on_each_pair's_order": {"agree": 1, "disagree": 0}}, "PBE0-D3(BJ) against ωB97M-V": {"on_each_member's_sign": {"agree": 2, "disagree": 0}, "on_each_pair's_order": {"agree": 1, "disagree": 0}, "mean_difference": 21.4, "mean_absolute_difference_as_percent_of_the_mean_size": 21.3, "mean_absolute_difference_in_changes_between_members_as_percent_of_their_mean_size": 1.5}, "r²SCAN-D4 against ωB97M-V": {"on_each_member's_sign": {"agree": 2, "disagree": 0}, "on_each_pair's_order": {"agree": 1, "disagree": 0}, "mean_difference": 7.2, "mean_absolute_difference_as_percent_of_the_mean_size": 7.2, "mean_absolute_difference_in_changes_between_members_as_percent_of_their_mean_size": 6.6}, "LC-ωPBE-D3(BJ) against ωB97M-V": {"on_each_member's_sign": {"agree": 2, "disagree": 0}, "on_each_pair's_order": {"agree": 1, "disagree": 0}, "mean_difference": 14.3, "mean_absolute_difference_as_percent_of_the_mean_size": 14.3, "mean_absolute_difference_in_changes_between_members_as_percent_of_their_mean_size": 0.7}, "CCSD(T) against ωB97M-V": {"on_each_member's_sign": {"agree": 2, "disagree": 0}, "on_each_pair's_order": {"agree": 1, "disagree": 0}, "mean_difference": 5.75, "mean_absolute_difference_as_percent_of_the_mean_size": 5.7, "mean_absolute_difference_in_changes_between_members_as_percent_of_their_mean_size": 2.4}, "ωB97M-V in C-PCM against ωB97M-V": {"on_each_member's_sign": {"agree": 2, "disagree": 0}, "on_each_pair's_order": {"agree": 1, "disagree": 0}, "mean_difference": -4.1, "mean_absolute_difference_as_percent_of_the_mean_size": 4.1, "mean_absolute_difference_in_changes_between_members_as_percent_of_their_mean_size": 0.0}}}]}